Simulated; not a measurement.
{"formula": "BaLaAuTeSe2", "space_group": "Cmcm", "property": "point defect", "of": {"defect": "N on Se's site"}, "method": {"name": "HSE06 supercell at one k-point, with the atoms held where r²SCAN+rVV10 left them after a search in PBEsol, and corrected for its size", "program": "VASP 6.6.1, with our DFT code for the band gap and the permittivities, and pydefect 0.10.1 for the correction", "known_error": "Only two deep acceptors' levels were checked, which were 0.06 and 0.13 eV deeper than measured; it binds localised holes less deeply than our study in r²SCAN, by up to 2 eV in the widest gaps."}, "notes": ["Charges from +1 to −1 were calculated, in a supercell of 48 atoms whose images lie 9.8 Å apart. There, at one mean-value k-point, away from Γ, VASP relaxed ten defect structures with PBEsol, and then, with r²SCAN+rVV10, the best at each charge that the defect held. A relaxation stops, often at its first step in the second functional, once it is predicted to gain under 4 meV more in the first or 8 meV in the second, and that gain is counted. One that runs out of steps may have up to 50 meV left. The size correction (after Kumagai and Oba) uses a static permittivity of 12.3 to 19.6 by axis.", "Only the nearest neighbours are listed, so longer bonds may be left out.", "The remaining notes are on the crystal's structure and ground state.", "The gap in r²SCAN+rVV10 is typically 20 to 30% too narrow, by our tests."], "caution": "Some of these results are doubtful; see the notes after them.", "structure": {"cell": {"a": 4.371, "b": 14.642, "c": 11.563}, "sites": [["Ba", "4c", 0, 0.2272, 0.25], ["La", "4a", 0, 0, 0], ["Au", "4c", 0, 0.5272, 0.25], ["Te", "4c", 0, 0.9084, 0.25], ["Se", "8f", 0, 0.3656, 0.5664]], "relaxed_in": "r²SCAN+rVV10", "starting_structure": "a calculated one from the Open Quantum Materials Database"}, "values": {"host_band_gap_eV": 1.76, "stable_charges": [1, -1], "further_charges_may_be_stable": true, "transition_levels": [{"charges": "+1/-1", "above_valence_band_eV": 0.2, "below_conduction_band_eV": 1.56}]}, "ground_state": {"method": "r²SCAN+rVV10", "program": "our DFT code", "energy_above_hull_meV_per_atom": 62, "magnetic_order": "none"}, "notes_on_the_results": {"notes": ["VASP then ran HSE06 on three of the defect's structures and on the perfect cell, with the atoms held. Those are the states that were stable in r²SCAN or might become so, and the hybrid hasn't tested any other charge. The valence-band top is the perfect cell's highest level, moved by r²SCAN's step from its k-point to the true top, and the gap of 1.8 eV is HSE06's by our DFT code. These values leave out spin–orbit coupling, which narrows the ground state's gap by 0.08 eV.", "As the Fermi level rises through the gap, the defect's charge goes from +1 to −1. (+1/−1) lies 0.20 eV above the valence-band top and 1.56 eV below the conduction-band bottom. It takes more than one electron at once, but there the charge 0 lies 0.09 eV higher, so near that a negative U isn't shown.", "Counting from the valence-band top, the study from r²SCAN+rVV10's energies, in the same gap, has (0/−1) at 0.21 eV. That study's energy at a charge of 0 isn't plain r²SCAN's, whose self-interaction tends to spread a carrier. The trapped hole's energy is taken from its orbital, as calculated in the same structure without that carrier.", "At a charge of −1, it has 1 Au at 2.08 Å and 2 La at 2.24 Å, where Se had 1 Au at 2.64 Å, 2 La at 3.04 Å and 2 Ba at 3.34 Å (of which 2 Ba are now 3.90 to 3.94 Å away), and lies 0.9 Å off the site. At a charge of +1, it has 1 Se at 1.99 Å, 1 Au at 2.14 Å and 2 La at 2.39 Å, where Se had 1 Au at 2.64 Å, 2 La at 3.04 Å and 2 Ba at 3.34 Å (of which 2 Ba are now 4.71 to 4.87 Å away), and lies 1.9 Å off the site.", "Much of the conduction-band bottom lies on La, whose 4f levels r²SCAN+rVV10 misplaces, so the defect's levels are less sure than usual.", "No starting structure put a second hole into the first one's distortion, so a state with two may lie lower than any here, which would deepen its level or add one."]}, "run_times": {"this_property": ["Our DFT code, r²SCAN single point, 2 runs (12 atoms): 12 s (24 k-points) and 22 s (120 k-points) on 4 vCPUs (AMD EPYC).", "Our DFT code, r²SCAN single point with band energies (12 atoms, 24 k-points, bands at 57 k-points): 11 s on 16 vCPUs (AMD EPYC).", "Our DFT code, r²SCAN single point with band energies (12 atoms, 24 k-points, bands at 12 k-points): 21 s on 4 vCPUs (AMD EPYC).", "Our DFT code, HSE06 single point with band energies (12 atoms, 48 k-points, bands at 1 k-point): 3.9 min on 16 vCPUs (AMD EPYC).", "Our DFT code, r²SCAN single point with band energies (12 atoms, 81 k-points, bands at 4 k-points): 19 s on 4 vCPUs (AMD EPYC).", "Our DFT code, r²SCAN DFPT Γ-point phonons, permittivity and Born charges with their ground state (12 atoms, 80 k-points, further k-points of its own for the field's response): 1.8 min on 16 vCPUs (AMD EPYC).", "pydefect, finite-size charge corrections, 14 runs: 2 to 4 s each on 4 vCPUs, summing to 39 s.", "Its runs, timed or not, include those on the perfect crystal, and the semilocal search for the defect's structures."]}}